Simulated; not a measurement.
{"formula": "Na3SiSe4", "space_group": "P2_1/c", "property": "point defect", "of": {"defect": "S on Se's site", "site": ["Se", "4e", 0.3362, 0.2341, 0.4431]}, "method": {"name": "HSE06 supercell at one k-point, with the atoms held where r²SCAN+rVV10 left them after a search in PBEsol, and corrected for its size", "program": "VASP 6.6.1, with our DFT code for the band gap and the permittivities, and pydefect 0.10.1 for the correction"}, "notes": ["An electron that might trap itself beside it wasn't sought. Only the nearest neighbours are listed, so longer bonds may be left out.", "The remaining notes are on the crystal's structure and ground state.", "The gap in r²SCAN+rVV10 is typically 20 to 30% too narrow, by our tests."], "caution": "Some of these results are doubtful; see the notes after them.", "values": {"host_band_gap_eV": 2.73, "stable_charges": null, "transition_levels": [{"charges": "0/-2", "above_valence_band_eV": null, "below_conduction_band_eV": null}]}, "structure": {"cell": {"a": 7.256, "b": 16.859, "c": 13.624, "beta": 98.96}, "sites": [["Na", "4e", 0.0137, 0.202, 0.2848], ["Na", "4e", 0.0537, 0.5505, 0.7185], ["Na", "4e", 0.2468, 0.0659, 0.5004], ["Na", "4e", 0.2972, 0.6703, 0.9913], ["Na", "4e", 0.4278, 0.6118, 0.4788], ["Na", "4e", 0.4272, 0.1727, 0.7675], ["Si", "4e", 0.1128, 0.2243, 0.0277], ["Si", "4e", 0.3923, 0.5265, 0.231], ["Se", "4e", 0.058, 0.1812, 0.6365], ["Se", "4e", 0.1403, 0.6808, 0.5753], ["Se", "4e", 0.139, 0.5662, 0.1266], ["Se", "4e", 0.1975, 0.1077, 0.1177], ["Se", "4e", 0.3233, 0.0323, 0.8674], ["Se", "4e", 0.3362, 0.2341, 0.4431], ["Se", "4e", 0.4072, 0.5431, 0.8469], ["Se", "4e", 0.4791, 0.1512, 0.2202]], "relaxed_in": "r²SCAN+rVV10", "starting_structure": "a calculated one from the Materials Project"}, "ground_state": {"method": "r²SCAN+rVV10", "program": "our DFT code", "energy_above_hull_meV_per_atom": 1, "magnetic_order": "none"}, "notes_on_the_results": {"notes": ["Charges from +2 to −2 were calculated, in a supercell of 128 atoms whose images lie 14.4 Å apart. There, at one mean-value k-point, away from Γ, VASP relaxed 18 defect structures with PBEsol, and then, with r²SCAN+rVV10, the best at each charge that the defect held. A relaxation stops, often at its first step in the second functional, once it is predicted to gain under 4 meV more in the first or 8 meV in the second, and that gain is counted. One that runs out of steps may have up to 50 meV left. The size correction (after Kumagai and Oba) uses a static permittivity of 8.1 to 8.5 by axis. Of three sites it is on the one that is lowest at a charge of 0, by 0.05 and 0.14 eV in PBEsol. Its other charges were started only there, and on another site its levels may differ. Of the eight sites that Se has, only three were calculated.", "VASP then ran HSE06 on four of the defect's structures and on the perfect cell, with the atoms held. Those are the states that were stable in r²SCAN or might become so, and the hybrid hasn't tested any other charge. The valence-band top is the perfect cell's highest level, moved by r²SCAN's step from its k-point to the true top, and the gap of 2.7 eV is HSE06's by our DFT code.", "The study in r²SCAN has these doubts. At a charge of −2, but for the move of the conduction-band bottom to HSE06's, electrons are bound hardly more deeply than in the perfect crystal, if at all, and may lie on the host. So that charge isn't counted. A hole traps itself beside it by 0.29 eV, and in the perfect crystal by 0.31 eV, so the defect hardly binds it, and the energy and levels at a charge of +1 aren't counted. Whether a charge more negative than 0 is stable isn't known, since that turns on an energy that this method can't give. The hybrid ran only on its structures, so a level beside a charge of +1 and −2 isn't settled here either.", "As the Fermi level rises through the gap, the defect's charge seems to go from 0 to −2. (0/−2) isn't settled, and came out 1.79 eV above the valence-band top and 0.95 eV below the conduction-band bottom. It takes more than one electron at once (negative U), and there the charge −1 lies 0.22 eV higher. No positive state was found to be stable in the gap (though the crossing (+1/0) lies only 0.09 eV inside the valence band).", "Counting from the valence-band top, the study from r²SCAN+rVV10's energies, in the same gap, has (+1/0) at 0.29 eV; (0/−2) at 1.68 eV. That study's energy at a charge of +1 isn't plain r²SCAN's, whose self-interaction tends to spread a carrier. The trapped hole's energy is taken from its orbital, as calculated in the same structure without that carrier. Not all of that study's levels are settled.", "At a charge of 0, it has 1 Si at 2.09 Å, where Se had 1 Si at 2.24 Å. At a charge of −2, it has 1 Si at 2.09 Å, where Se had 1 Si at 2.24 Å, and one Na atom has moved 1.1 Å away from the defect's site.", "HSE06 often makes so wide a gap too narrow, by a few tenths of an eV or, in the widest, by over 2 eV, so levels may lie further from one edge or both than is given, and one just inside the true gap may be missed."], "on_the_method": {"known_error": "This sort of defect wasn't checked systematically, but donors' levels deeper than 0.1 eV were 0.3 eV from measured ones on average, and anion vacancies' 0.5 eV."}}, "run_times": {"this_property": ["Our DFT code, r²SCAN single point, 2 runs (64 atoms): 12 s (8 k-points) and 80 s (36 k-points) on 16 vCPUs.", "Our DFT code, r²SCAN single point with band energies, 3 runs (64 atoms): from 56 s (16 k-points, bands at 4 k-points) to 1.8 min (8 k-points, bands at 34 k-points) on 16 vCPUs (Intel Xeon), summing to 4.2 min.", "Our DFT code, HSE06 single point with band energies (64 atoms, 3 k-points, bands at 2 k-points): 11 min on 32 vCPUs (Intel Xeon).", "Our DFT code, r²SCAN DFPT Γ-point phonons, permittivity and Born charges with their ground state (64 atoms, 12 k-points, further k-points of its own for the field's response): 11 min on 16 vCPUs (AMD EPYC).", "pydefect, finite-size charge corrections, 32 runs: 2 to 7 s each on 4 vCPUs, summing to 2.1 min.", "Its runs, timed or not, include those on the perfect crystal, and the semilocal search for the defect's structures."]}}